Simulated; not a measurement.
{"formula": "RbHgF4", "space_group": "C2/c", "property": "effective masses", "method": {"name": "r²SCAN without spin–orbit coupling or phonons, as the bare bands' conductivity masses, averaged over each edge's carriers at 300 K", "program": "The DFT code and BoltzTraP2 26.3.1"}, "notes": ["A carrier's mass is the harmonic mean over directions.", "The distance to the next band is the least at one k-point, among the states within 0.1 eV of the edge.", "Spin–orbit coupling on its heavy atoms can change the masses markedly.", "The moments are held in their order, which a real crystal may have lost at 300 K. Another order, even of nearly the same energy, can halve or double a heavy mass.", "Values are capped at 50 mₑ. A heavier mass is only rough, and the interpolation's noise can make it far too light.", "The remaining notes are on the crystal's structure and ground state.", "r²SCAN can choose the wrong magnetic order, or give one to a crystal that really has none."], "caution": "Some of these results are doubtful; see the notes after them.", "structure": {"cell": {"a": 13.599, "b": 5.877, "c": 6.037, "beta": 113.57}, "sites": [["Rb", "4e", 0, 0.2215, 0.25], ["Hg", "4c", 0.25, 0.25, 0], ["F", "8f", 0.1112, 0.3938, 0.9805], ["F", "8f", 0.1688, 0.0583, 0.691]], "relaxed_in": "r²SCAN", "starting_structure": "a calculated one from the Alexandria database"}, "values": {"electron_mass_mₑ": 22, "electron_masses_by_direction_mₑ": {"along c": 14, "along b": 16, "normal to the bc plane": "over 50"}, "electron_density_of_states_mass_mₑ": 23, "effective_density_of_conduction_states_at_300_K_per_cm3": 2.9e+21, "distance_to_the_next_conduction_band_of_its_spin_eV": 0.0, "hole_mass_mₑ": 16, "hole_masses_by_direction_mₑ": {"along b": 11, "along c": 11, "normal to the bc plane": "over 50"}, "hole_density_of_states_mass_mₑ": 10, "effective_density_of_valence_states_at_300_K_per_cm3": 8.1e+20, "distance_to_the_next_valence_band_of_its_spin_eV": 0.0}, "ground_state": {"method": "r²SCAN", "program": "dft", "energy_above_hull_meV_per_atom": 0, "magnetic_order": "antiferromagnetic", "kind_of_order_is_decided_in_this_method": false}, "notes_on_the_results": {"notes": ["Electrons: 13.8 mₑ along c, 16.5 along b and 890 normal to the bc plane, with a harmonic mean of 22.3. Their density-of-states mass, with all bands and valleys, is 23.5 mₑ. At the edge's own wavevector, the next band of its spin lies 0.08 eV higher. Among the states within 0.1 eV of the edge, that vertical distance falls to zero.", "Holes: 10.7 mₑ along b, 11.2 along c and 1100 normal to the bc plane, with a harmonic mean of 16.4. Their density-of-states mass, with all bands and valleys, is 10.1 mₑ. At the edge's own wavevector, the next band of its spin lies 0.11 eV lower. Among the states within 0.1 eV of the edge, that vertical distance falls to zero.", "The gap of these bands, 0.95 eV, is well under HSE06's, 2.24, so their edges may be other states than the real ones, or have other shapes.", "The magnetic cell is twice as large as the crystal's primitive cell. That folds the bands, so the next band can be the same one, brought from another wavevector.", "The remaining notes are on the crystal's structure and ground state.", "The magnetic order is undecided, since the lowest states are too close to rank with confidence.", "The gap depends on the order: in r²SCAN and on the same k-points, another state, with a net moment of 1.0 μB per formula unit, has a gap that is 0.06 eV narrower.", "At its size, the gap in r²SCAN is typically 20 to 40% too narrow, by our tests, and can be under half the real one."], "on_the_method": {"known_error": "We have no test on magnets or on bands as narrow as its electrons' and holes', whose masses depend strongly on the functional, and whose real carriers often hop as small polarons."}}, "run_times": {"this_property": ["r²SCAN single point with band energies, 6 runs (24 atoms, 96 k-points, spin-polarised): from 10 s (bands at 2 k-points) to 3.4 min (bands at 320 k-points) on 16 vCPUs, summing to 8.6 min.", "BoltzTraP2, band interpolation and Boltzmann transport (24 atoms, 8 bands, 285 irreducible k-points): 4 s on 4 vCPUs (Intel Xeon).", "Together these used 2.3 vCPU-hours."]}}